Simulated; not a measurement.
{"title": "CH₃Cl breaking its C–Cl bond, on bare anatase TiO₂(101)", "sort": "an etchant's dissociation", "process": "chemical etching, by neutral molecules or atoms in a vacuum, with no ions, light or solvent", "equation": "the surface + CH₃Cl(g) → CH₃ (on 1 O) + Cl (on 1 Ti)", "notation": "A star marks an atom that is bound to the rest of the solid, a dot a dangling bond, and (g) one molecule or atom in the gas.", "surface": "bare anatase TiO₂(101).", "molecules": ["CH₃Cl, chloromethane"], "series": [{"series": "A molecule breaks one of its bonds on a bare surface (the surface: bare anatase TiO₂(101))", "what_changes": "the etchant", "here": "CH₃Cl"}, {"series": "A molecule breaks one of its bonds on a bare surface (the etchant: CH₃Cl)", "what_changes": "the surface and its site", "here": "bare anatase TiO₂(101)"}], "method": {"slab": "The slab was cut from the bulk crystal, with 4 corrugated layers, of which the lowest is held. Its back is bare and relaxed. For this record DFT relaxed all but the 36 held atoms of the slab's 144 (Ti₄₈O₉₆), in a periodic cell of 11.33 by 10.25 Å at 90° (1.16 nm²) that is 30 Å high.", "dft": "Plane-wave PAW DFT, with a cutoff of 540 eV (around which the plane waves fade out), the Γ point alone, Gaussian smearing of 0.01 eV and a dipole correction. Each gas is one molecule in a box, at the same cutoff. Structures were converged on r²SCAN+rVV10's own forces, to 0.03 eV/Å unless a doubt says otherwise, by our optimiser, in which a learned potential only chooses the next point. Each energy is then a single point with a search for lower electronic states, magnetic ones included. The values in HSE06-D3(BJ), rev-vdW-DF2, RPBE and ωB97M-V are such single points on r²SCAN+rVV10's structures, and not those methods' own minima or saddles. RPBE has no dispersion term, so can put a state that dispersion binds, as it does a large adsorbed molecule, far too high.", "search": "Paths were searched with the potential PET-MAD (PET-MAD-S 1.6, learned from r²SCAN without spin), with D3(BJ) added. From 2 choices of reacting atoms it relaxed 101 poses with the bonds half made, tried to climb from 7 of them to saddles, and drove the bonds from 10 other starts, and found 13 paths, repeats included. 4 of the lowest paths were then tried in DFT. The record gives one that runs downhill from the gas if there is one, and otherwise the lowest, preferring those without side reactions. Each saddle has a negative curvature in DFT, and was followed down on both sides. A lower path, or another reaction altogether, may exist. Any barrier between the gas and the path's start wasn't searched for in DFT. Beside those counts, a second search from 25 new starts, with another learned potential, offered DFT one further path. The lowest product was sought from poses of the whole gas, and then by 432 relaxations in another learned potential, with the fragments set down at random sites or as in like cases' products. DFT relaxed 4 of the forms that those searches gave. The times that are listed leave out those searches' runs on the potentials.", "zero_point_terms": "They are harmonic, from the vibrations of 14 atoms at and around the reacting bonds, with all the others held.", "warnings": "The optimiser's points go through the program's interface for dynamics, which can warn of a trajectory's energy whenever the search jumps to an unrelated structure. A real change of electronic state at a given structure shows against its single point, and is then listed as a doubt."}, "known_errors": ["This sort of step hasn't been checked against measurements. Where 17 saddles from the same search were set against experiments, mostly for small molecules on silicon and metals, r²SCAN+rVV10's energy from the gas was off by 0.38 eV on average (70% of their mean size), and too low in 16.", "In a random 44 steps with a whole barrier, a harder search from another seed moved that by a mean 0.04 eV (3%), and lowered no highest saddle by over 0.05 eV, but in two it found only a barrier 0.3 or 0.5 eV (5 or 48%) higher. Of eight with a partial or stray path, it lowered one by 1.05 eV (75% of those barriers' mean). Of 11 with no barrier, it gave a saddle in one. ", "Energies are electronic ones, extrapolated to no smearing, with no zero-point, thermal or entropy terms and no spin–orbit coupling. They hold for this slab and coverage, and the slab's size wasn't varied for this case.", "The usual search tries only some starts, at nearby pairs of sites, so for a dissociation it can miss a much easier route, such as an attack from another side or by a farther atom."], "reacting_bonds": {"mechanism_searched": "One C–Cl bond parts. The halves were drawn towards open atoms of the surface, but are free to end anywhere, or to part further.", "site_and_mechanism": "with Cl drawn to Ti and C to O", "bonds_to_break": ["Cl149–C145"], "pairs_that_the_search_drew_together": ["Ti133–Cl149", "O141–C145"]}, "outcome": "One saddle was found on the path. The lowest product found with no other bond of the gas parted is another form of CH₃ (on 1 O) + Cl (on 1 Ti).", "values": [{"quantity": "barrier", "definition": "The energy of the saddle less that of the path's start.", "eV": {"r²SCAN+rVV10": 1.53, "HSE06-D3(BJ)": 1.71, "rev-vdW-DF2": 1.51, "RPBE": 1.78, "ωB97M-V": 1.75}, "agreement": "The slab's 4 methods with dispersion span 0.24 eV, or 16% of r²SCAN+rVV10's value.", "zero_point_term_to_add_eV": {"r²SCAN+rVV10": -0.02}}, {"quantity": "saddle's energy from the gas", "definition": "The energy of the saddle less that of the reactants apart. It's negative where the saddle lies below the gas's level.", "eV": {"r²SCAN+rVV10": 0.91, "HSE06-D3(BJ)": 1.06, "rev-vdW-DF2": 1.0, "RPBE": 1.83, "ωB97M-V": 1.14}, "agreement": "The slab's 4 methods with dispersion agree on the sign, and span 0.23 eV, or 25% of r²SCAN+rVV10's value. RPBE, without dispersion, has the same sign as r²SCAN+rVV10.", "zero_point_term_to_add_eV": {"r²SCAN+rVV10": 0.02}}, {"quantity": "reverse barrier", "definition": "The energy of the saddle less that of the path's end.", "eV": {"r²SCAN+rVV10": 1.73, "HSE06-D3(BJ)": 1.89, "rev-vdW-DF2": 1.65, "RPBE": 1.75, "ωB97M-V": 1.91}, "agreement": "The slab's 4 methods with dispersion span 0.26 eV, or 15% of r²SCAN+rVV10's value.", "zero_point_term_to_add_eV": {"r²SCAN+rVV10": -0.03}}, {"quantity": "largest rise", "definition": "Each method's own largest rise from one state to a later one, between the reactants and the products, among the states that it calculated. In r²SCAN+rVV10 it's from the path's start to the saddle.", "eV": {"r²SCAN+rVV10": 1.53, "HSE06-D3(BJ)": 1.71, "rev-vdW-DF2": 1.51, "RPBE": 1.83, "ωB97M-V": 1.75}, "agreement": "The slab's 4 methods with dispersion span 0.24 eV, or 16% of r²SCAN+rVV10's value.", "zero_point_term_to_add_eV": {"r²SCAN+rVV10": -0.02}}, {"quantity": "adsorption energy", "definition": "The energy of the path's start less that of the reactants apart. It's negative where the gas binds, before it reacts. Only places near the reacting sites were searched.", "eV": {"r²SCAN+rVV10": -0.61, "HSE06-D3(BJ)": -0.65, "rev-vdW-DF2": -0.51, "RPBE": 0.05, "ωB97M-V": -0.61}, "agreement": "The slab's 4 methods with dispersion agree on the sign, and span 0.14 eV, or 23% of r²SCAN+rVV10's value. RPBE, without dispersion, has the opposite sign to r²SCAN+rVV10.", "zero_point_term_to_add_eV": {"r²SCAN+rVV10": 0.04}}, {"quantity": "reaction energy", "definition": "The energy of the path's end less that of the reactants apart. It's negative where the step releases energy. The product is the minimum in which this path ends, and may not be the lowest.", "eV": {"r²SCAN+rVV10": -0.82, "HSE06-D3(BJ)": -0.83, "rev-vdW-DF2": -0.65, "RPBE": 0.08, "ωB97M-V": -0.77}, "agreement": "The slab's 4 methods with dispersion agree on the sign, and span 0.18 eV, or 22% of r²SCAN+rVV10's value. RPBE, without dispersion, has the opposite sign to r²SCAN+rVV10.", "zero_point_term_to_add_eV": {"r²SCAN+rVV10": 0.05}}, {"quantity": "reaction energy to the lowest product found", "definition": "The energy of the same bond's splitting, to the lowest product of a separate search over sites and conformers, which a learned potential proposed and DFT relaxed. No path to that product was calculated. This case's series take this value. In it C145 is bonded to H148, H147, H146 and O139; Cl149 is bonded to Ti133.", "eV": {"r²SCAN+rVV10": -0.92, "HSE06-D3(BJ)": -0.96, "rev-vdW-DF2": -0.74, "RPBE": 0.05, "ωB97M-V": -0.86}, "agreement": "The slab's 4 methods with dispersion agree on the sign, and span 0.22 eV, or 24% of r²SCAN+rVV10's value. RPBE, without dispersion, has the opposite sign to r²SCAN+rVV10."}], "rate_constants": {"about": "log₁₀ of rates in s⁻¹ over one saddle at one site, by harmonic transition-state theory. Each takes its method's energies, and r²SCAN+rVV10's quantum vibrations of the atoms that the zero-point terms cover, with those under 50 cm⁻¹ raised to that. The spread is that of the methods with dispersion. It isn't the whole error, since tunnelling, other paths, anharmonic motion and the other atoms' entropy are left out. None is given where a barrier is too low for the theory, or from a molecule that the method binds by under 3kT. They haven't been checked against measurements, and aren't rates of growth or etching.", "tables": [{"of": "From the gas over the saddle. It's for a free site and an ideal gas at 1 Torr, and holds while adsorbed molecules mostly desorb again. None is given where they would mostly fill the site.", "rates": [{"celsius": 25, "log10_per_second": {"r²SCAN+rVV10": -14.8, "HSE06-D3(BJ)": -17.3, "rev-vdW-DF2": -16.3, "RPBE": -30.3, "ωB97M-V": -18.6}, "spread_in_decades": 3.8}, {"celsius": 250, "log10_per_second": {"r²SCAN+rVV10": -7.8, "HSE06-D3(BJ)": -9.1, "rev-vdW-DF2": -8.6, "RPBE": -16.6, "ωB97M-V": -9.9}, "spread_in_decades": 2.1}, {"celsius": 600, "log10_per_second": {"r²SCAN+rVV10": -3.8, "HSE06-D3(BJ)": -4.6, "rev-vdW-DF2": -4.3, "RPBE": -9.1, "ωB97M-V": -5.1}, "spread_in_decades": 1.3}]}, {"of": "From the path's start over the saddle. The molecule can desorb instead, so this doesn't rank gases by how readily they react.", "rates": [{"celsius": 25, "log10_per_second": {"r²SCAN+rVV10": -13.8, "HSE06-D3(BJ)": -17.0, "rev-vdW-DF2": -13.5, "RPBE": null, "ωB97M-V": -17.5}, "spread_in_decades": 4.0}, {"celsius": 250, "log10_per_second": {"r²SCAN+rVV10": -2.8, "HSE06-D3(BJ)": -4.6, "rev-vdW-DF2": -2.6, "RPBE": null, "ωB97M-V": -4.9}, "spread_in_decades": 2.3}, {"celsius": 600, "log10_per_second": {"r²SCAN+rVV10": 3.1, "HSE06-D3(BJ)": 2.0, "rev-vdW-DF2": 3.2, "RPBE": null, "ωB97M-V": 1.8}, "spread_in_decades": 1.4}]}, {"of": "Backwards from the path's end over the saddle.", "rates": [{"celsius": 25, "log10_per_second": {"r²SCAN+rVV10": -16.6, "HSE06-D3(BJ)": -19.3, "rev-vdW-DF2": -15.3, "RPBE": -17.0, "ωB97M-V": -19.6}, "spread_in_decades": 4.3}, {"celsius": 250, "log10_per_second": {"r²SCAN+rVV10": -4.2, "HSE06-D3(BJ)": -5.7, "rev-vdW-DF2": -3.4, "RPBE": -4.4, "ωB97M-V": -5.9}, "spread_in_decades": 2.5}, {"celsius": 600, "log10_per_second": {"r²SCAN+rVV10": 2.5, "HSE06-D3(BJ)": 1.6, "rev-vdW-DF2": 2.9, "RPBE": 2.4, "ωB97M-V": 1.5}, "spread_in_decades": 1.4}]}]}, "states": {"about": "All of these are r²SCAN+rVV10's, unless a key names another method. An atom's number is its place in the cell, and a bonded neighbour is any atom within about 1.3 times the sum of the covalent radii, which at a saddle can be a mere contact. Energies count from the surface before the step, with any arriving gas far away. An imaginary wavenumber is from DFT's curvature along a direction that the optimiser's model gave, so its size is a lower limit. Stiff vibrations are the harmonic ones above 1300 cm⁻¹, of the atoms around the reacting bonds alone. A slab's gap and edges are those of the whole thin slab at its k-points, surface states and underside included, so they aren't the material's own. Where a molecule has no bound empty level, its LUMO is a state of its box. The dipole is the whole cell's, and is positive where its positive end is on top.", "in_order": [{"state": "the surface before the step", "is": "a minimum", "bonded_neighbours_Å": {"Ti133": "O109 1.77, O139 1.82, O127 1.97, O128 1.97, O123 2.03", "O141": "Ti135 1.82, Ti117 1.84"}, "bader_charges_e": {"Ti133": 2.29, "O141": -1.04}, "gap_eV": {"r²SCAN+rVV10": 2.89, "HSE06-D3(BJ)": 4.03}, "band_edges_from_the_vacuum_eV": {"r²SCAN+rVV10": {"highest_filled": -7.85, "lowest_empty": -4.96}, "HSE06-D3(BJ)": {"highest_filled": -8.58, "lowest_empty": -4.55}}, "dipole_e_Å": 0.0}, {"state": "the arriving gas", "is": "a molecule of CH₃Cl", "lengths_Å": {"Cl149–C145": 1.78}, "stiff_vibrations_per_cm": [1375, 1478, 1479, 3071, 3168, 3169], "bonded_neighbours_Å": {"C145": "H148 1.09, H147 1.09, H146 1.09, Cl149 1.78", "Cl149": "C145 1.78"}, "bader_charges_e": {"C145": 0.17, "Cl149": -0.3}, "homo_lumo_gap_eV": {"r²SCAN+rVV10": 7.02, "HSE06-D3(BJ)": 7.53}}, {"state": "the path's start", "is": "a minimum", "energy_eV": -0.61, "lengths_Å": {"Cl149–C145": 1.8, "Ti133–Cl149": 2.76, "O141–C145": 3.16}, "stiff_vibrations_per_cm": [1380, 1462, 1475, 3074, 3183, 3195], "bonded_neighbours_Å": {"Ti133": "O109 1.81, O139 1.83, O128 1.97, O127 1.97, O123 2.04, Cl149 2.76", "O141": "Ti135 1.83, Ti117 1.85", "C145": "H148 1.08, H146 1.09, H147 1.09, Cl149 1.80", "Cl149": "C145 1.80, Ti133 2.76"}, "bader_charges_e": {"Ti133": 2.31, "O141": -1.06, "C145": 0.12, "Cl149": -0.31, "sum over the atoms from the gas": 0.04}, "gap_eV": {"r²SCAN+rVV10": 2.88, "HSE06-D3(BJ)": 4.02}, "dipole_e_Å": 0.29}, {"state": "the saddle", "is": "a saddle", "energy_eV": 0.91, "lengths_Å": {"Cl149–C145": 2.35, "Ti133–Cl149": 2.55, "O141–C145": 1.95}, "imaginary_wavenumber_per_cm": 565, "stiff_vibrations_per_cm": [1395, 1436, 3138, 3311, 3414], "bonded_neighbours_Å": {"Ti133": "O139 1.81, O109 1.90, O127 1.97, O128 2.00, O123 2.12, Cl149 2.55", "O141": "Ti135 1.83, Ti117 1.99", "C145": "H148 1.07, H147 1.07, H146 1.08", "Cl149": "Ti133 2.55"}, "bader_charges_e": {"Ti133": 2.32, "O141": -1.05, "C145": 0.13, "Cl149": -0.54, "sum over the atoms from the gas": -0.05}, "gap_eV": {"r²SCAN+rVV10": 2.39, "HSE06-D3(BJ)": 3.35}, "dipole_e_Å": -0.05}, {"state": "the path's end", "is": "a minimum", "energy_eV": -0.82, "lengths_Å": {"Cl149–C145": 3.42, "Ti133–Cl149": 2.27, "O141–C145": 1.43}, "stiff_vibrations_per_cm": [1463, 1472, 1484, 3030, 3112, 3114], "bonded_neighbours_Å": {"Ti133": "O139 1.82, O127 1.96, O128 2.01, O109 2.08, O123 2.12, Cl149 2.27", "O141": "C145 1.43, Ti135 1.94, Ti117 2.07", "C145": "H148 1.09, H147 1.09, H146 1.09, O141 1.43", "Cl149": "Ti133 2.27"}, "bader_charges_e": {"Ti133": 2.31, "O141": -1.19, "C145": 0.51, "Cl149": -0.58, "sum over the atoms from the gas": 0.04}, "gap_eV": {"r²SCAN+rVV10": 2.59, "HSE06-D3(BJ)": 3.57}, "dipole_e_Å": -0.03}]}, "structures": {"about": "Positions in Å of the reacting groups and the atoms that hold them, with the vacuum along +z. The minima and saddles are r²SCAN+rVV10's. The slab is periodic in its plane, so two bonded atoms may be printed a cell apart.", "the path's start": "O109 1.89 1.97 16.48; Ti117 3.78 -1.31 17.37; O123 1.89 -0.92 17.42; O127 -0.02 0.53 18.12; O128 3.79 0.53 18.12; Ti133 1.89 1.02 18.02; Ti135 3.77 -4.10 17.92; O139 1.88 2.67 18.83; O141 3.79 -2.49 18.79; C145 2.01 -1.34 21.14; H146 1.70 -1.43 22.17; H147 1.36 -1.89 20.47; H148 3.05 -1.63 21.00; Cl149 1.87 0.40 20.72", "the saddle": "O109 1.89 1.99 16.54; Ti117 3.77 -1.26 17.28; O123 1.90 -0.90 17.42; O127 -0.03 0.57 18.06; O128 3.79 0.54 18.16; Ti133 1.86 1.07 18.20; Ti135 3.78 -4.11 17.89; O139 1.89 2.75 18.87; O141 3.82 -2.52 18.82; C145 2.85 -1.51 20.16; H146 2.96 -2.06 21.09; H147 1.98 -1.72 19.57; H148 3.55 -0.74 19.96; Cl149 1.60 0.42 20.65", "the path's end": "O109 1.89 2.01 16.53; Ti117 3.76 -1.18 17.22; O123 1.90 -0.89 17.37; O127 -0.03 0.56 18.10; O128 3.81 0.55 18.09; Ti133 1.87 0.98 18.34; Ti135 3.74 -4.15 17.85; O139 1.90 2.72 18.89; O141 3.85 -2.48 18.83; C145 4.41 -2.19 20.12; H146 5.37 -2.69 20.21; H147 3.71 -2.52 20.88; H148 4.53 -1.11 20.22; Cl149 1.89 0.11 20.43"}, "run_times": ["search for the step's paths with the learned potential PET-MAD and D3(BJ) (149 atoms): 1,141 s on 16 vCPUs (Intel Xeon).", "starts for a second search with the learned potential PET-MAD and D3(BJ) (149 atoms): 375 s on 8 vCPUs (Intel Xeon).", "searches for saddles and their ends with a learned potential, and not DFT (149 atoms): 14 s on one shared H100.", "single points on a second search's paths with the learned potential PET-MAD and D3(BJ) (149 atoms): 68 s on 4 vCPUs (Intel Xeon).", "r²SCAN+rVV10 relaxation, with the learned potential PET-MAD choosing the steps, 8 runs (144 to 149 atoms): 68 to 124 s each on 16 vCPUs (AMD EPYC, AMD EPYC 9755, Intel Xeon, Intel Xeon 6975P-C).", "r²SCAN+rVV10 single point, with a search for lower electronic states, 11 runs (144 to 149 atoms): 106 to 267 s each on 16 vCPUs (AMD EPYC, AMD EPYC 9755, Intel Xeon, Intel Xeon 6975P-C, Intel Xeon Platinum 8488C).", "r²SCAN+rVV10 relaxation of a molecule in the DFT code, with the learned potential PET-MAD choosing the steps (5 atoms): 13 s on 8 vCPUs (AMD EPYC).", "r²SCAN+rVV10 single point of a molecule in the DFT code, with a search for lower electronic states (5 atoms): 18 s on 8 vCPUs (AMD EPYC).", "r²SCAN+rVV10 search for saddles and their ends in the DFT code, with the learned potential PET-MAD choosing the steps (149 atoms): 2,920 s on 16 vCPUs (Intel Xeon).", "rev-vdW-DF2 single point, with a search for lower electronic states, 2 runs (144 to 149 atoms): 53 to 102 s each on 16 vCPUs (AMD EPYC, AMD EPYC 9755).", "RPBE single point, with a search for lower electronic states, 2 runs (144 to 149 atoms): 67 s each on 16 vCPUs (Intel Xeon, Intel Xeon 6975P-C).", "HSE06-D3(BJ) single point, with a search for lower electronic states (149 atoms): 32 s on one H100.", "ωB97M-V single point, with a search for lower electronic states (149 atoms): 39 s on one H100.", "rev-vdW-DF2 single point of a molecule in the DFT code, with a search for lower electronic states (5 atoms): 14 s on 8 vCPUs (AMD EPYC).", "RPBE single point of a molecule in the DFT code, with a search for lower electronic states (5 atoms): 7 s on 8 vCPUs (AMD EPYC).", "HSE06-D3(BJ) single point of a molecule in the DFT code, with a search for lower electronic states (5 atoms): 18 s on 8 vCPUs (AMD EPYC).", "ωB97M-V single point of a molecule in the DFT code, with a search for lower electronic states (5 atoms): 40 s on 8 vCPUs (AMD EPYC).", "HSE06-D3(BJ) single point, with a search for lower electronic states (144 atoms): 545 s on 16 vCPUs (AMD EPYC).", "ωB97M-V single point, with a search for lower electronic states (144 atoms): 1,072 s on 16 vCPUs (AMD EPYC).", "rev-vdW-DF2 single points on 3 structures in the DFT code, with a search for lower electronic states (149 atoms): 245 s on 16 vCPUs (AMD EPYC).", "RPBE single points on 3 structures in the DFT code, with a search for lower electronic states (149 atoms): 202 s on 16 vCPUs (Intel Xeon).", "HSE06-D3(BJ) single points on 3 structures in the DFT code, with a search for lower electronic states (149 atoms): 1,667 s on 16 vCPUs (Intel Xeon).", "ωB97M-V single points on 3 structures in the DFT code, with a search for lower electronic states (149 atoms): 4,572 s on 16 vCPUs (AMD EPYC).", "r²SCAN+rVV10 force constants by finite differences in the DFT code, 4 runs (144 to 149 atoms): 867 to 1,408 s each on 16 vCPUs (AMD EPYC, Intel Xeon).", "r²SCAN+rVV10 force constants by finite differences in the DFT code (5 atoms): 79 s on 8 vCPUs (AMD EPYC)."]}